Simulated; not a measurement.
{"formula": "Sc2AgAu2", "space_group": "P4/mbm", "property": "relaxed structure and formation energy", "method": {"name": "r²SCAN", "program": "our DFT code", "known_error": "On alloys and other crystals with few anions or none in our tests, it missed measured formation enthalpies by 0.05 eV per atom and volumes by 1.5% on average. Its competing phases and elements may have used any of our builds. Put on one zero, their energies agreed within 0.13 meV per atom in nine of ten, but about one magnetic run in fifty ended in another state."}, "notes": ["A learned potential took the relaxation's first steps, and DFT finished it. No distortion of lower symmetry was looked for, except any that an order of spins or orbitals brings, so the crystal may be unstable against one.", "The values with spin–orbit coupling rest on a further run, with no atom moved. All the others leave it out. In our tests on six compounds, our DFT code and VASP differed by 0.01 eV per atom on average in the coupling's effect on the formation energy.", "The hull is built from a list of measured and predicted phases of these elements, in the same method. Most of those were relaxed by a learned potential and then loosely by DFT, which in a few left the potential's cell as it was.", "In our tests the cohesive energies of 22 transition metals missed by 0.4 eV per atom on average, and a compound carries its elements' errors in proportion.", "The states at the Fermi level are averaged over about 0.1 eV.", "The formation energy is relative to hcp Sc (ferromagnetic in r²SCAN, unlike the real metal; the moments lower that metal by about 40 meV per Sc atom), fcc Ag and fcc Au.", "Our list of phases has no other structure of this formula, so none was compared."], "values": {"formation_energy_eV_per_atom": -0.667, "energy_above_hull_meV_per_atom": 47, "cohesive_energy_eV_per_atom": 4.22, "band_gap_eV": 0.0, "states_at_fermi_level_per_eV_per_atom": 0.57, "unenhanced_sommerfeld_coefficient_mJ_per_K2_per_mol_of_atoms": 1.34, "density_g_per_cm3": 9.97, "volume_Å3_per_atom": 19.71, "magnetic_order": "none", "formation_energy_with_spin_orbit_eV_per_atom": -0.704, "band_gap_with_spin_orbit_eV": 0.0, "states_at_fermi_level_with_spin_orbit_per_eV_per_atom": 0.57, "dimensions_of_bonding": 3, "is_polar": false, "nearest_neighbours_Å": {"Sc–Au": 2.75, "Ag–Au": 2.97}, "neighbours": {"Sc": "6 Au (2 at 2.75 and 4 at 2.85 Å), 4 Ag at 3.31 Å and 3 Sc (2 at 3.41 and 1 at 3.55 Å)", "Ag": "4 Au at 2.97 Å, 8 Sc at 3.31 Å and 2 Ag at 3.41 Å", "Au": "6 Sc (2 at 2.75 and 4 at 2.85 Å), 1 Au at 2.88 Å and 2 Ag at 2.97 Å"}, "lowest_mixture_of_other_formulas": [{"formula": "ScAgAu", "space_group": "I4mm", "share_of_atoms": 0.6, "formation_energy_eV_per_atom": -0.616, "structure_is_from": "OQMD"}, {"formula": "ScAu", "space_group": "Cmcm", "share_of_atoms": 0.4, "formation_energy_eV_per_atom": -0.86, "structure_is_by_analogy": true}], "energy_above_that_mixture_meV_per_atom": 47}, "structure": {"cell": {"a": 7.608, "c": 3.405}, "sites": [["Sc", "4g", 0.1648, 0.6648, 0], ["Ag", "2b", 0, 0, 0.5], ["Au", "4h", 0.3661, 0.8661, 0.5]], "relaxed_in": "r²SCAN", "before_relaxation": {"source": "a calculated one from the Alexandria database", "space_group": "P4/mbm", "cell": {"a": 7.662, "c": 3.431}, "sites": [["Sc", "4g", 0.1655, 0.6655, 0], ["Ag", "2b", 0, 0, 0.5], ["Au", "4h", 0.3665, 0.8665, 0.5]]}}, "notes_on_the_results": {"notes": ["The ScAu in the mixture lies 5 meV per atom below a measured form, which is in space group Pm-3m (COD 1510291).", "No lower state came from starting with parallel or opposed spins."]}, "run_times": {"relaxation_and_ground_state": ["The learned potential PET-MAD, first guess at the structure, which DFT may not use (10 atoms): 20 s on 4 vCPUs (AMD EPYC).", "Our DFT code, r²SCAN single point, 9 runs (10 atoms): from 10 s (160 k-points, light settings) to 36 s (160 k-points, spin-polarised, light settings) on 4 vCPUs (AMD EPYC), summing to 2.8 min.", "Our DFT code, r²SCAN single point, 3 runs (20 atoms, 96 k-points, spin-polarised, light settings): 12 to 18 s each on 16 vCPUs (AMD EPYC), summing to 44 s.", "Our DFT code, r²SCAN relaxation (10 atoms, 192 k-points, 5 steps): 14 s on 4 vCPUs (AMD EPYC).", "Our DFT code, r²SCAN relaxation (10 atoms, 448 k-points, 5 steps): 12 s on 16 vCPUs (AMD EPYC).", "Our DFT code, r²SCAN single point with band energies (10 atoms, 216 k-points, bands at 138 k-points): 11 s on 16 vCPUs (AMD EPYC).", "Our DFT code, r²SCAN single point with density of states (10 atoms, 108 k-points, 864-point k-mesh for the density of states): 26 s on 4 vCPUs (AMD EPYC).", "Our DFT code, r²SCAN+SOC single point with density of states (10 atoms, 108 k-points, 864-point k-mesh for the density of states): 26 s on 16 vCPUs (AMD EPYC).", "Together these used 40 vCPU-minutes."]}}